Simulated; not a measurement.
{"formula": "AsP", "space_group": "C2/m", "property": "point defect", "of": {"defect": "Se on P's site"}, "method": {"name": "r²SCAN+rVV10 supercell at one k-point, searched from several starting structures in PBEsol, corrected for its size, and set against HSE06's band edges", "program": "VASP 6.6.1, with our DFT code for the band edges and the permittivity, and pydefect 0.10.1 for the correction", "known_error": "Twenty donors' levels were 0.15 eV from measured ones on average, but the seven deeper than 0.1 eV were 0.4 off and the worst 1.4; formation energies were 0.5 eV off for Schottky and Frenkel pairs, nearly all in halides, and a like calculation of neutral oxygen vacancies was 0.8 eV off; those tests had no host whose gap r²SCAN closes."}, "notes": ["Charges from +3 to −1 were calculated, in a supercell of 48 atoms whose images lie 11.0 Å apart. There, at one mean-value k-point, away from Γ, VASP relaxed 15 defect structures with PBEsol, and then, with r²SCAN+rVV10, the best at each charge that the defect held. A relaxation stops, often at its first step in the second functional, once it is predicted to gain under 4 meV more in the first or 8 meV in the second, and that gain is counted. One that runs out of steps may have up to 50 meV left. The size correction (after Kumagai and Oba) uses a static permittivity of 5.8 to 10.9 by axis, from our DFT code's perturbation theory with r²SCAN. That functional gives this crystal next to no gap, so the permittivity is a rough one, from a coarse k-mesh that avoids the points of high symmetry, and with the response to a field in HSE06."], "caution": "Some of these results are doubtful; see the notes after them.", "values": {"host_band_gap_eV": 0.27, "stable_charges": null, "transition_levels": [{"charges": "0/-1", "above_valence_band_eV": null, "below_conduction_band_eV": null}], "formation_energy_with_fermi_level_at_valence_band_top_eV": {"0": null, "-1": 0.85}, "formation_energy_with_fermi_level_in_mid_gap_eV": null, "growth_for_these_energies": {"favours_the_defect": "most", "chemical_potentials_from_elements_at_0_K_eV": {"Se": -0.23, "P": 0.0}, "in_equilibrium_with": ["the phases into which the crystal would decompose, in its place", "elemental As", "elemental P", "solid As₂Se₃ from the Materials Project"]}}, "structure": {"cell": {"a": 10.958, "b": 3.417, "c": 5.94, "beta": 122.3}, "sites": [["As", "4i", 0.1722, 0, 0.338], ["P", "4i", 0.3127, 0, 0.143]], "relaxed_in": "r²SCAN+rVV10", "starting_structure": "a calculated one from the Alexandria database"}, "ground_state": {"method": "r²SCAN+rVV10", "program": "our DFT code", "energy_above_hull_meV_per_atom": 56, "magnetic_order": "none"}, "notes_on_the_results": {"notes": ["Aligned by the mean electrostatic potential, HSE06's valence-band top lies 0.17 eV below r²SCAN+rVV10's, and its conduction-band bottom 0.20 eV above r²SCAN+rVV10's, whose bands overlap by 0.10 eV with the supercell's settings. Since its bands meet or nearly do, r²SCAN+rVV10's edges needn't be the same states as HSE06's, so whatever rests on them is rough. Unless it is said below, a deep level stays put while those edges move, so its depth changes by that edge's shift.", "At a charge of −1, it has 1 P at 2.28 Å and 1 As at 2.42 Å, where P had 2 P at 2.28 Å and 1 As at 2.37 Å (of which 1 P is now 3.57 Å away), and lies 0.6 Å off the site, and one P atom has moved 0.8 Å away from the defect's site.", "These energies put the crystal 56 meV per atom above its competing phases of other formulas, so it is taken as level with them, which narrows the chemical potentials' range or fixes them.", "These further numbers aren't settled. A state at a charge of 0 isn't counted, since some of the charge is in a band. If it is counted, then by r²SCAN+rVV10's own states, at +1, 0 and −1, (0/−1) lies 0.04 eV above the valence-band top. A carrier in a wide orbital is counted from its band edge there, and moves with it from r²SCAN to HSE06. The energy of so spread a hole depends on the cell. At its one k-point, the perfect crystal's highest filled level lies 0.15 eV below the valence-band top.", "By a count of its electrons it could be a donor, but no run at a positive charge gave a state that is counted. r²SCAN's valence band lies above HSE06's, and may cover a donor level. So any level near that band may be wrong, and a positive charge may be stable. The hole at a charge of 0 may then be deep, so that charge's energy and levels aren't settled. That charge may be the lowest in mid-gap, so the energy there isn't settled.", "These numbers aren't settled, and are only for information. The charges that came out stable are 0 and −1. With the Fermi level at the valence-band top, the formation energy came out at 0.78 eV at a charge of 0. Counted from the valence-band top, the runs put the level (0/−1) at 0.07 eV. In mid-gap the formation energy came out at 0.72 eV.", "No growth is in equilibrium with so unstable a crystal. Its own atoms' chemical potentials are on average 0.06 eV higher than those that are used, and one element's may be many times that, which would shift the formation energies, but not the levels.", "With so narrow a gap in r²SCAN the bands are far from parabolic, so the band mass is rough, and so is a shallow level's depth. Only the nearest neighbours are listed, so longer bonds may be left out.", "The remaining notes are on the crystal's structure and ground state.", "Another structure of this formula, one from the Materials Project in space group C2/m too but with its atoms arranged differently, lies 31 meV per atom below the crystal.", "The ground state's bands, in r²SCAN+rVV10, touch or overlap only slightly, and that functional can close a real gap."]}, "run_times": {"this_property": ["Our DFT code, r²SCAN single point, 2 runs (4 atoms): 4 s (108 k-points) and 8 s (384 k-points) on 4 vCPUs (AMD EPYC).", "Our DFT code, r²SCAN single point (4 atoms, 2,304 k-points): 10 s on 16 vCPUs (AMD EPYC).", "Our DFT code, r²SCAN single point with band energies, 2 runs (4 atoms, 560 k-points): 8 s (bands at 614 k-points) and 15 s (bands at 2,242 k-points) on 16 vCPUs (AMD EPYC).", "Our DFT code, r²SCAN single point with band energies, 3 runs (4 atoms): from 7 s (225 k-points, bands at 4 k-points) to 11 s (560 k-points, bands at 30 k-points) on 4 vCPUs, summing to 27 s.", "Our DFT code, HSE06 single point with band energies, 4 runs (4 atoms, 189 k-points): from 63 s (bands at 5 k-points) to 99 s (bands at 11 k-points) on 16 vCPUs (Intel Xeon), summing to 5.5 min.", "Our DFT code, r²SCAN DFPT permittivity and Born charges with their ground state (4 atoms, 108 k-points): 3.5 min on 4 vCPUs (Intel Xeon).", "Our DFT code, HSE06 DFPT permittivity and Born charges with their ground state (4 atoms, 108 k-points): 27 min on 16 vCPUs (Intel Xeon).", "Our DFT code, r²SCAN DFPT Γ-point phonons with their ground state (4 atoms, 108 k-points): 15 s on 16 vCPUs (Intel Xeon).", "pydefect, finite-size charge corrections, 14 runs: 2 to 3 s each on 4 vCPUs (AMD EPYC), summing to 33 s.", "Its runs, timed or not, include those on the perfect crystal, and any on an element, but not those behind its hull of competing phases."]}}